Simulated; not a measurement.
{"formula": "Hf2TiIn", "space_group": "P4/mmm", "property": "electric field gradients and quadrupole couplings", "method": {"name": "r²SCAN", "program": "dft", "known_error": "In our tests on 74 crystals, none a known magnet or with a U, 83 quadrupole couplings lay typically 10% from the measured ones, but small ones can be far off, and in four salts with nearly degenerate d orbitals Fe's Mössbauer splittings were mostly 1.6 to 3 times too large."}, "notes": ["The gradients are for atoms at rest. Vzz is the tensor's principal value of largest size. A coupling is the size of eQVzz/h, for the isotope's tabulated quadrupole moment Q (Stone, IAEA, INDC(NDS)-0833, 2021).", "Spin–orbit coupling is left out, which can move the gradients at and beside Hf and In. In our tests it moved some heavy elements' by next to nothing, and Bi's in Bi₂Se₃ by over half."], "caution": "Some of these results are doubtful; see the notes after them.", "structure": {"cell": {"a": 4.379, "c": 4.289}, "sites": [["Hf", "2e", 0, 0.5, 0.5], ["Ti", "1a", 0, 0, 0], ["In", "1c", 0.5, 0.5, 0]], "relaxed_in": "r²SCAN", "starting_structure": "a calculated one from the Alexandria database"}, "values": {"sites": {"Hf": {"Vzz_1e21_V_per_m2": -12.9, "asymmetry": 0.45, "isotope": "177Hf", "quadrupole_coupling_size_MHz": 1053, "highest_NQR_line_MHz": 221}, "Ti": {"Vzz_1e21_V_per_m2": -3.38, "asymmetry": 0.16, "isotope": "49Ti", "quadrupole_coupling_size_MHz": 20.2, "highest_NQR_line_MHz": 4.32}, "In": {"Vzz_1e21_V_per_m2": -2.52, "asymmetry": 0.48, "Vzz_axis": "along c", "isotope": "115In", "quadrupole_coupling_size_MHz": 47.1, "highest_NQR_line_MHz": 7.7}}}, "ground_state": {"method": "r²SCAN", "program": "dft", "energy_above_hull_meV_per_atom": 21, "magnetic_order": "antiferromagnetic"}, "notes_on_the_results": {"notes": ["By Löwdin's projections, In's p orbital along the axis of Vzz holds 0.90 electrons, and the two across it 0.91 each on average. These counts move charge from anions to cations, so they compare only between sites with like neighbours, and to about 0.03 electron. In our tests an imbalance of under 0.2 electron followed the gradient poorly.", "At Hf and Ti, a coarser mesh of k-points may change the gradient by up to a quarter, or by 0.04 × 10²¹ V/m² where it is small.", "The gradients are those of the magnetic state, whose order, uneven filling of the orbitals or slight distortion can give a site a gradient or an asymmetry that the structure's symmetry forbids. Where it makes a site's atoms differ, the largest is given. Vzz runs from −12.9 to −11.2 at Hf. An NQR line leaves out the hyperfine field of that order, which would split it.", "The remaining notes are on the crystal's structure and ground state.", "Only some starts reach its moments, and DFT often gives such a metal moments that the real one lacks, so this one's may not be real.", "In its magnetic order, a distortion strains the crystal by up to 0.3%, which is averaged out in the structure that is given."]}, "run_times": {"this_property": ["r²SCAN single point with electric field gradients, 2 runs (8 atoms, spin-polarised): 51 s (1,152 k-points) and 89 s (2,520 k-points) on 16 vCPUs (AMD EPYC).", "r²SCAN single point (8 atoms, 512 k-points, spin-polarised): 32 s on 16 vCPUs (AMD EPYC).", "Together these used 46 vCPU-minutes."]}}